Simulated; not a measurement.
{"film": "amorphous WO₃", "guest": "La", "method": "Plane-wave PAW DFT in our DFT code, at Γ, in fixed periodic cells with one added atom of the guest. Many starts were proposed by a learned potential, and r²SCAN found every structure here, with a cutoff of 330 eV, coarse grids and a held total spin. Energies are single points at those structures, with a free spin and the program's search for lower electronic states, in r²SCAN, r²SCAN+rVV10 and PBEsol at 570 eV, and in HSE06 and DD-PBE0 at 510 eV. (The cutoffs are smooth, and the program's warnings quote their upper ends, 10% higher.) Another method may prefer another site, spin or path than r²SCAN's. DD-PBE0 is PBE0 with 1/ε∞ of exact exchange, here 0.29. A full shell with a wide gap was tested for a magnetic state only in r²SCAN. There is no spin–orbit coupling, and no thermal or zero-point term. A cell's highest filled and lowest empty Kohn–Sham levels are given where they lie at the guest, shifted for its images, which can put them outside the gap.", "cells": "The film is modelled by 6 periodic cells, with no surface, which were chosen from 7 for a low energy and a wide gap. First the learned potential PET-MAD-S 1.6 quenched them from the melt at a median rate of about 70 K/ps, with springs to keep hot anions from pairing. r²SCAN, in an earlier build of our DFT code, then aged each by keeping whichever of over 100 local disturbances lowered it, and r²SCAN+rVV10 relaxed it to zero stress. The cells that are wide enough to use are open ones, with large voids and many terminal O. This record uses 2 of them.", "check_against_measurements": "We found no measured energy of solution or charge level to check these against. Ten ions' bonds in silica, two silicate glasses and As₂Se₃ were a mean of 3.7% from those in X-ray absorption, and mostly too long, which missed our mark of 3%. The measured ions have compensating charges nearby, which these lack, and six are in a glass of another composition.", "known_errors": "Cells scatter by a median 0.14 eV, and in 10 trials another seed's first search moved the stablest energy by a mean of 0.15 eV (each about 6% of a typical one), and at worst by 0.65 eV. In cells four times as large, 9 energies at charge +1 moved by a mean of 0.02 eV (about 1%), 16 at +2 by 0.10 eV (2%), and 10 at higher charges by 0.25 eV (5%), and at worst by 0.53 eV. About a tenth of charged sites have a potential that is centred away from the guest, and can be further off. VASP's r²SCAN, at the same structures, differed from 21 energies of solution by a mean of 0.04 eV (1.5%). A search twice as hard found a site over 0.1 eV lower for 16 of 81 charges, and ended that much higher for 3. Real films have rarer and deeper sites, and other defects, than a few small cells do, and their density may differ.", "film_alone": {"atoms_in_a_cell": {"O": 81, "W": 27}, "density_g_per_cm3": 5.0, "gap_at_Γ_eV": {"r²SCAN": 2.71, "r²SCAN+rVV10": 2.71, "PBEsol": 2.35, "HSE06": 3.7, "DD-PBE0": 4.81}}, "definitions": "An energy of solution is that of moving one atom from its own crystal (fcc La, relaxed in each semilocal method on a dense mesh), or from the vacuum, to the lowest site found in a cell. Any electrons go to or from the middle of that method's gap. A real contact sets another Fermi level, and each eV higher adds the charge × 1 eV, so a negative energy needn't mean that the metal dissolves. A charge is the whole cell's, and needn't be the guest's oxidation state. Its images are corrected by Kumagai and Oba's scheme. Charges from 0 to +3 were tried. A learned potential relaxed over 100 starts in a cell, in its voids and its bonds, and at each charge r²SCAN relaxed the lowest few and some others. In cell 1 r²SCAN also started from low sites found there for Y. The guest replaces no atom, so a slow reaction with the film could end lower. A charge has values only if r²SCAN leaves no loose electron, hole or spin in the film in at least half of the cells, though the film's own bonds may take up or give a pair of electrons. A level under 0 or over the gap lies in a band. Two of the film's atoms count as bonded up to 0.33 Å over their covalent radii's sum, unless both are Si, Ge, B or P and they share two or more N, O or C neighbours. A bond is listed as broken or made only if their distance also changes by over 0.5 Å, and a metal's contacts with metals, Si or Ge aren't listed.", "stablest_charge_at_mid-gap": {"r²SCAN": "+3", "r²SCAN+rVV10": "+3", "PBEsol": "+3", "HSE06": "+3", "DD-PBE0": "+3"}, "its_mean_energy_of_solution_eV": {"from_its_crystal": {"r²SCAN": -11.32, "r²SCAN+rVV10": -11.42, "PBEsol": -10.23}, "from_the_free_atom": {"r²SCAN": -15.25, "r²SCAN+rVV10": -15.63, "PBEsol": -14.98, "HSE06": -15.75, "DD-PBE0": -16.07}}, "references'_moments_μB": {"the_free_atom": {"r²SCAN": 3.0, "r²SCAN+rVV10": 3.0, "PBEsol": 1.0, "HSE06": 1.0, "DD-PBE0": 1.0}}, "methods_agree_on": {"the_sign_from_its_crystal": true, "the_sign_from_the_free_atom": true}, "by_charge": {"+3": {"mean_from_its_crystal_eV": {"r²SCAN": -11.32, "r²SCAN+rVV10": -11.42, "PBEsol": -10.23}, "mean_from_the_free_atom_eV": {"r²SCAN": -15.25, "r²SCAN+rVV10": -15.63, "PBEsol": -14.98, "HSE06": -15.75, "DD-PBE0": -16.07}, "r²SCAN_lowest_sites": {"cell 1": {"from_its_crystal_eV": -10.71, "the_same_in_VASP_6.6.1_eV": -10.72, "charge_correction_in_that_eV": 0.62, "film's_bonds_changed": {"broken": {"W–O": 7}, "made": {"W–O": 7}}, "neighbours_Å": "O 2.29, O 2.36, O 2.56, O 2.56, O 2.59, O 2.65, O 2.74, O 2.82", "guest's_Bader_charge_e": 2.31, "cell's_moment_μB": 0, "atoms_within_3.6_Å_of_the_guest_xyz": "O 1.68 0.32 -1.51; O -2.19 0.67 0.57; O 0.15 -0.82 2.42; O 0.18 1.71 1.90; O -1.59 -1.86 0.86; O -0.15 -1.95 -1.78; O 2.42 0.04 1.28; O 0.94 -2.61 0.48; W -3.04 -0.82 1.08; O -2.37 0.57 -2.30; W 0.21 -2.66 2.16"}, "cell 2": {"from_its_crystal_eV": -11.92, "charge_correction_in_that_eV": 0.71, "film's_bonds_changed": {"broken": {"W–O": 9}, "made": {"W–O": 9}}, "neighbours_Å": "O 2.37, O 2.40, O 2.44, O 2.46, O 2.49, O 2.55, O 3.29", "guest's_Bader_charge_e": 2.37, "cell's_moment_μB": 0, "atoms_within_3.6_Å_of_the_guest_xyz": "O -2.09 -0.35 1.07; O -0.05 -2.34 0.53; O -1.10 -1.10 -1.88; O 1.83 -1.00 -1.32; O -1.03 2.27 0.08; O 1.67 -0.79 1.75; O 1.78 1.81 2.09"}}}}, "charges_with_no_value": {"0": "In r²SCAN an electron lies in the film, away from the guest, in most or all of the cells.", "+1": "In r²SCAN an electron lies in the film, away from the guest, in most or all of the cells.", "+2": "In r²SCAN an electron lies in the film, away from the guest, in most or all of the cells."}, "doubts": ["Some of these results are doubtful; see the notes after them."], "notes_on_the_results": {"doubts": ["At charge +3 in cell 1, the film ends 0.86 eV lower in r²SCAN once the guest is taken out again, and that gain isn't counted.", "At charge +3 in cell 2, the film ends 0.94 eV lower in r²SCAN once the guest is taken out again, and that gain isn't counted."]}, "run_times": ["relaxations with a learned potential, and not DFT, 16 runs (109 atoms): 5 to 27 s each on one shared H100.", "relaxations at each charge, in r²SCAN at the searches' cutoff, in our DFT code, 2 runs (109 atoms): 2,731 to 3,156 s each on 16 vCPUs (Intel Xeon 6975P-C).", "relaxations at each charge, in r²SCAN at the searches' cutoff, in our DFT code, 3 runs (109 atoms): 1 to 86 s each on 4 vCPUs (AMD EPYC 9755).", "relaxations of the film with the guest taken out, in r²SCAN at the searches' cutoff, in our DFT code, 3 runs (108 atoms): 118 to 531 s each on 4 vCPUs (AMD EPYC 9755).", "single points in r²SCAN, with the search for lower states, in our DFT code, 3 runs (108 atoms): 104 to 256 s each on 8 vCPUs (AMD EPYC 9755, Intel Xeon 6975P-C).", "single points in r²SCAN, then r²SCAN+rVV10, then PBEsol, with the search for lower states, in our DFT code, 4 runs (108 to 109 atoms): 149 to 337 s each on 8 vCPUs (AMD EPYC, AMD EPYC 9755, Intel Xeon 6975P-C).", "single points in HSE06, then DD-PBE0, with the search for lower states, in our DFT code, 2 runs (108 atoms): 16 to 29 s each on one H200.", "single points in HSE06, then DD-PBE0, with the search for lower states, in our DFT code, 2 runs (109 atoms): 22 s each on one H100.", "the free atom in r²SCAN, in our DFT code (1 atoms): 119 s on 8 vCPUs (AMD EPYC).", "the free atom in r²SCAN+rVV10, in our DFT code (1 atoms): 150 s on 8 vCPUs (AMD EPYC).", "the free atom in PBEsol, in our DFT code (1 atoms): 238 s on 8 vCPUs (AMD EPYC).", "the free atom in HSE06, in our DFT code (1 atoms): 66 s on 8 vCPUs (AMD EPYC).", "the free atom in DD-PBE0, in our DFT code (1 atoms): 399 s on 8 vCPUs (Intel Xeon).", "the guest's own crystal, relaxed in r²SCAN, in our DFT code (1 atoms): 37 s on 8 vCPUs (AMD EPYC).", "the guest's own crystal, relaxed in r²SCAN+rVV10, in our DFT code (1 atoms): 22 s on 8 vCPUs (AMD EPYC).", "the guest's own crystal, relaxed in PBEsol, in our DFT code (1 atoms): 11 s on 8 vCPUs (AMD EPYC)."]}